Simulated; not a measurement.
{"formula": "Eu3Ge2As4", "space_group": "P2_1/c", "property": "Mössbauer parameters", "of": {"nucleus": "151Eu"}, "method": {"name": "r²SCAN+rVV10", "program": "dft", "known_error": "In our tests its isomer shifts missed 26 measured ones by 1.3 mm/s on average, of a range of 14."}, "notes": ["The parameters are for atoms at rest. Velocities are for the γ ray of 21.54 keV. The coupling is eQVzz, for the ground level's tabulated quadrupole moment Q of +903 mb (Stone, IAEA, INDC(NDS)-0833, 2021). A site's number counts its element's sites in the structure's order.", "The isomer shift is against EuF₃, from the density at the nucleus by a straight line that is fitted to the measured shifts of 26 sites. It spreads the shifts of Eu(II) about half as widely again as they are measured. For Eu(III) it has held only in oxides and a fluoride. Beside Cl and Br, r²SCAN left that ion partly divalent, and its shift 4 mm/s too low. We haven't compared this nucleus's calculated couplings with measured ones.", "Spin–orbit coupling is left out, which can move the gradients at and beside Eu. In our tests it moved some heavy elements' by next to nothing, and Bi's in Bi₂Se₃ by over half.", "The gradients are those of the magnetic state, whose order, uneven filling of the orbitals or slight distortion can give a site a gradient or an asymmetry that the structure's symmetry forbids.", "In a metal, Eu that is really trivalent or of intermediate valence can come out too nearly divalent, with a shift that is several mm/s too low.", "The remaining notes are on the crystal's structure and ground state.", "r²SCAN can make the volume of a compound of divalent Eu 5% too small."], "caution": "The crystal's structure or ground state is in some doubt; see the notes after the results.", "values": {"sites": {"Eu1": {"isomer_shift_mm_per_s": -9.7, "quadrupole_coupling_mm_per_s": 12.37, "Vzz_1e21_V_per_m2": 9.84, "asymmetry": 0.2, "Vzz_axis": "towards a neighbouring As"}, "Eu2": {"isomer_shift_mm_per_s": -9.4, "quadrupole_coupling_mm_per_s": -9.15, "Vzz_1e21_V_per_m2": -7.28, "asymmetry": 0.28, "Vzz_axis": "towards a neighbouring As"}, "Eu3": {"isomer_shift_mm_per_s": -9.5, "quadrupole_coupling_mm_per_s": -8.37, "Vzz_1e21_V_per_m2": -6.66, "asymmetry": 0.36, "Vzz_axis": "towards a neighbouring As"}}, "mean_isomer_shift_mm_per_s": -9.6}, "structure": {"cell": {"a": 7.407, "b": 17.905, "c": 7.37, "beta": 111.22}, "sites": [["Eu", "4e", 0.2271, 0.1848, 0.0111], ["Eu", "4e", 0.2519, 0.0621, 0.5086], ["Eu", "4e", 0.2584, 0.5607, 0.4997], ["Ge", "4e", 0.2065, 0.6266, 0.0352], ["Ge", "4e", 0.3154, 0.7413, 0.9228], ["As", "4e", 0.0036, 0.5598, 0.7474], ["As", "4e", 0.0252, 0.687, 0.2288], ["As", "4e", 0.4917, 0.1934, 0.7672], ["As", "4e", 0.4976, 0.0646, 0.2549]], "relaxed_in": "r²SCAN+rVV10", "starting_structure": "a calculated one from the Materials Project"}, "ground_state": {"method": "r²SCAN+rVV10", "program": "dft", "energy_above_hull_meV_per_atom": 0, "magnetic_order": "ferromagnetic", "kind_of_order_is_decided_in_this_method": false}, "notes_on_the_results": {"notes": ["No hyperfine field is given, since in our tests at Eu and Gd its contact part was 3 to 8 times the whole measured field.", "The remaining notes are on the crystal's structure and ground state.", "The magnetic order is undecided, since the lowest states are too close to rank with confidence.", "r²SCAN puts europium's filled 4f states too high, which often closes a gap, and then makes its magnetic order unreliable. In that functional the crystal's electrons nearly fill whole bands, so the real one may well be a semiconductor.", "r²SCAN+rVV10 can choose the wrong magnetic order in a metal."]}, "run_times": {"this_property": ["r²SCAN+rVV10 single point with electric field gradients, 2 runs (36 atoms, spin-polarised): 8.2 min (60 k-points) and 9.1 min (120 k-points) on 16 vCPUs."]}}